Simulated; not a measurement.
{"formula": "SiS2", "space_group": "Ibam", "property": "relaxed structure and ground state", "method": {"name": "PBEsol", "program": "dft", "in_general": "The crystal is relaxed with density functional theory in a plane-wave PAW code, using PBEsol, a GGA functional, with spin. DFT starts from a learned potential's guess (PET-MAD or PET-OMat) where that lies near the starting structure, and from the starting structure too where the guess goes far. A few collinear magnetic orders are tried wherever a moment survives, and the relaxation keeps the starting symmetry unless such an order lowers it. All this is at 0 K, for perfectly ordered crystals, without zero-point energy, spin–orbit coupling, a Hubbard U or long-range dispersion forces."}, "values": {"volume_Å3_per_atom": 26.17, "density_g_per_cm3": 1.95, "formation_energy_eV_per_atom": -0.665, "band_gap_eV": 2.8, "least_direct_gap_eV": 2.93, "magnetic_order": "none"}, "structure": {"cell": {"a": 6.041, "b": 9.373, "c": 5.545}, "sites": [["Si", "4a", 0, 0, 0.25], ["S", "8j", 0.1939, 0.1208, 0]], "relaxed_in": "PBEsol", "starting_structure": "a measured one from the Crystallography Open Database", "before_relaxation": {"space_group": "Ibam", "cell": {"a": 5.6, "b": 9.55, "c": 5.53}, "sites": [["Si", "4a", 0, 0, 0.25], ["S", "8j", 0.208, 0.119, 0]]}}, "measured": ["Measured at an unlisted temperature: a = 5.600 Å, b = 9.550 Å and c = 5.530 Å (Zintl and Loosen, Zeitschrift für Physikalische Chemie, 1935; COD 1010272). Cells that old were often given in kX units, and so may be 0.2% too short. The relaxed volume is 6.2% larger. In the measured cell, the relaxed fractional coordinates put every atom within 0.09 Å of its measured place."], "notes_on_the_results": {"notes": ["Relaxed SiS₂: space group Ibam, 6 atoms in the primitive cell, 26.17 Å³ per atom, 1.95 g/cm³", "Neighbours: Si has 4 S at 2.14 Å [SiS₄ tetrahedron, angles 99 to 116°]. S has 2 Si at 2.14 Å (81° apart). The shortest Si–Si distance is 2.77 Å.", "The strongest bonds, judged by their lengths, form chains, and the shortest contact between those is S–S at 3.74 Å.", "Formation energy: −0.665 eV per atom, from Si (space group Fd-3m) and orthorhombic S₈ (space group Fddd).", "Magnetism: no moments survive from a start with parallel spins.", "Band gap (PBEsol): 2.80 eV, indirect, from a point near k = (0.61, 0, 0) to a point near k = (0, 1, 0.19). The least direct gap is 2.93 eV, at the zone-boundary point k = (0, 1, 0). Here k is in the reciprocal axes of the conventional cell."]}, "run_times": {"this_calculation": ["PBEsol single point (6 atoms, 72 k-points, spin-polarised): 3 s on 4 vCPUs (AMD EPYC).", "PBEsol relaxation, 3 runs (6 atoms): from 3 s (72 k-points, 2 steps) to 7 s (72 k-points, 10 steps) on 4 vCPUs (AMD EPYC), summing to 15 s.", "PBEsol single point with band energies, 3 runs (6 atoms, 72 k-points): from 3 s (bands at 10 k-points) to 5 s (bands at 74 k-points) on 4 vCPUs (AMD EPYC), summing to 12 s.", "Together these used 2.0 vCPU-minutes."]}}